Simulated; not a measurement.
{"formula": "BaCaAuSb", "space_group": "F-43m", "property": "Raman spectrum", "method": {"name": "harmonic modes at Γ, from force constants by displacements in r²SCAN+rVV10, and Born charges and Raman tensors by perturbation theory in r²SCAN, with Placzek's formula for a powder's areas at 532 nm and 300 K, off resonance", "program": "The DFT code, with our own scripts for the modes, their symmetries and their areas", "known_error": "In our tests on 40 insulators, half of 110 measured Raman lines were met within 1.4%, and nine in ten within 7%; the line of largest area was the one that is measured strongest in 8 of 10 crystals (whose spectra we took from memory), and no efficiency was set against a measured one."}, "notes": ["Strongest means of largest area. Widths aren't calculated, and a narrow line may stand taller.", "Only a few kinds of bond are examined in naming a mode's motion, so it may also stretch others.", "Stability away from Γ wasn't calculated.", "The values leave out spin–orbit coupling.", "The remaining notes are on the crystal's structure and ground state.", "Without spin–orbit coupling, a narrow gap in r²SCAN+rVV10 of a compound of Sb, Te, Hg or Tl can be too wide as well as too narrow."], "caution": "Some of these results are doubtful; see the notes after them.", "structure": {"cell": {"a": 7.86}, "sites": [["Ba", "4a", 0, 0, 0], ["Ca", "4b", 0.5, 0.5, 0.5], ["Au", "4c", 0.25, 0.25, 0.25], ["Sb", "4d", 0.75, 0.75, 0.75]], "relaxed_in": "r²SCAN+rVV10", "starting_structure": "a calculated one from the Alexandria database"}, "values": {"lines_allowed_by_symmetry": 3, "strongest_line_cm-1": 116, "strongest_line_percent_of_area": 83, "strongest_line_efficiency_1e-9_per_cm_per_sr": 8800, "total_efficiency_1e-9_per_cm_per_sr": 11000, "lines": [{"frequency_cm-1": 46, "symmetry": "T2", "area_percent_of_strongest": null, "kinetic_energy_and_motion": "Au 60%, Sb 18%"}, {"frequency_cm-1": 116, "symmetry": "T2", "area_percent_of_strongest": 100, "kinetic_energy_and_motion": "Sb 55%, Ba 43%; stretches Ba–Sb"}, {"frequency_cm-1": 132, "symmetry": "T2", "area_percent_of_strongest": 21, "kinetic_energy_and_motion": "Ca 82%, Ba 15%; stretches Ca–Sb"}], "optical_modes_by_where_symmetry_allows_them": {"Raman and infrared": "3T2"}, "mean_electronic_permittivity": 19.25}, "ground_state": {"method": "r²SCAN+rVV10", "program": "dft", "energy_above_hull_meV_per_atom": 87, "magnetic_order": "none"}, "notes_on_the_results": {"notes": ["Its lines under 50 cm⁻¹ aren't counted among the strongest, in the shares or in the efficiencies. They lie close to the laser's own line, and their areas go nearly as the inverse square of an unsure frequency. As calculated, and in percent of the strongest line above 50 cm⁻¹, the area is 14 at 46 cm⁻¹.", "With a least direct gap of only 1.15 eV in r²SCAN+rVV10, the Raman strengths are rough, and in our test a gap of 1.2 eV gave ZnO the wrong strongest line. They grow fast as a gap narrows, so any error in the gap shows in them, and a laser of 2.33 eV that is near the real gap, or above it, gives other strengths, by resonance.", "Polar modes are given at their transverse frequencies, with only the Raman area that is scattered within about 15 cm⁻¹ of those. Their longitudinal and oblique waves scatter at other frequencies, up to 157 cm⁻¹, and are left out of the lines, the total and the shares."]}, "run_times": {"this_property": ["r²SCAN+rVV10 finite-difference Γ-point phonons with their ground state (4 atoms, 6×6×6 k-mesh): 47 s on 4 vCPUs (Intel Xeon).", "r²SCAN DFPT permittivity and Born charges with their ground state (4 atoms, 6×6×6 k-mesh, 14×14×14 k-mesh for the density and further k-points of its own for the field's response): 4.2 min on 4 vCPUs (Intel Xeon).", "r²SCAN DFPT Raman tensors and χ⁽²⁾ with their ground state (4 atoms, 4×4×4 k-mesh, 14×14×14 k-mesh for the density and further k-points of its own for the field's response): 8.4 min on 16 vCPUs (Intel Xeon).", "Together these used 2.6 vCPU-hours."]}}